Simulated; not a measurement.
{"formula": "TaPd5Zn", "space_group": "P4/mmm", "property": "electric field gradients and quadrupole couplings", "method": {"name": "r²SCAN", "program": "our DFT code", "known_error": "In our tests on 74 crystals, 83 quadrupole couplings of various elements lay typically 10% from the measured ones, and within 25% four times in five, though small ones can be far off."}, "notes": ["The gradients are for atoms at rest. Vzz is the tensor's principal value of largest size. A coupling is the size of eQVzz/h, for the isotope's tabulated quadrupole moment Q (Stone, IAEA, INDC(NDS)-0833, 2021). A site's number counts its element's sites in the structure's order.", "Spin–orbit coupling is left out, which can move the gradients at and beside Ta. In our tests it moved some heavy elements' by next to nothing, and Bi's in Bi₂Se₃ by over half."], "caution": "Some of these results are doubtful; see the notes after them.", "structure": {"cell": {"a": 3.979, "c": 6.897}, "sites": [["Ta", "1a", 0, 0, 0], ["Pd", "1c", 0.5, 0.5, 0], ["Pd", "4i", 0, 0.5, 0.2722], ["Zn", "1d", 0.5, 0.5, 0.5]], "relaxed_in": "r²SCAN", "starting_structure": "a calculated one from the Alexandria database"}, "values": {"sites": {"Ta": {"Vzz_1e21_V_per_m2": -6.76, "asymmetry": 0.0, "isotope": "181Ta", "quadrupole_coupling_size_MHz": 518, "highest_NQR_line_MHz": 111}, "Pd1": {"Vzz_1e21_V_per_m2": -11.8, "asymmetry": 0.0, "isotope": "105Pd", "quadrupole_coupling_size_MHz": 188, "highest_NQR_line_MHz": 56.3}, "Pd2": {"Vzz_1e21_V_per_m2": -7.72, "asymmetry": 0.16, "isotope": "105Pd", "quadrupole_coupling_size_MHz": 123, "highest_NQR_line_MHz": 36.8}, "Zn": {"Vzz_1e21_V_per_m2": -1.46, "asymmetry": 0.0, "Vzz_axis": "along c", "isotope": "67Zn", "quadrupole_coupling_size_MHz": 4.29, "highest_NQR_line_MHz": 1.29}}}, "ground_state": {"method": "r²SCAN", "program": "our DFT code", "energy_above_hull_meV_per_atom": 45, "magnetic_order": "none"}, "notes_on_the_results": {"notes": ["The gradient at Pd1 and Pd2 is what is left of large parts that cancel. In our repeats of gradients over 0.3 × 10²¹ V/m² that passed our other checks, our DFT code's and VASP's sizes differed by over a quarter at 3 of 36 sites of Pd and 12 of 55 of Pt.", "At Ta, Pd1 and Pd2, a coarser mesh of k-points may change the gradient by up to a quarter, or by 0.04 × 10²¹ V/m² where it is small."]}, "run_times": {"this_property": ["Our DFT code, r²SCAN single point with electric field gradients (7 atoms, 3,600 k-points): 16 s on 16 vCPUs (AMD EPYC).", "Our DFT code, r²SCAN single point with electric field gradients (7 atoms, 1,690 k-points): 24 s on 4 vCPUs (AMD EPYC).", "Together these used 5.9 vCPU-minutes."]}}